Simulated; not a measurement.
{"formula": "MgHfPdAu", "space_group": "F-43m", "property": "relaxed structure and formation energy", "method": {"name": "r²SCAN", "program": "our DFT code", "known_error": "On alloys and other crystals with few anions or none in our tests, it missed measured formation enthalpies by 0.05 eV per atom and volumes by 1.5% on average. Its competing phases and elements may have used any of our builds. Put on one zero, their energies agreed within 0.13 meV per atom in nine of ten, but about one magnetic run in fifty ended in another state."}, "notes": ["A learned potential took the relaxation's first steps, and DFT finished it. No distortion of lower symmetry was looked for, except any that an order of spins or orbitals brings, so the crystal may be unstable against one.", "The values with spin–orbit coupling rest on a further run, with no atom moved. All the others leave it out. In our tests on six compounds, our DFT code and VASP differed by 0.01 eV per atom on average in the coupling's effect on the formation energy.", "The hull is built from a list of measured and predicted phases of these elements, in the same method. Most of those were relaxed by a learned potential and then loosely by DFT, which in a few left the potential's cell as it was.", "In our tests the cohesive energies of 22 transition metals missed by 0.4 eV per atom on average, and a compound carries its elements' errors in proportion.", "The states at the Fermi level are averaged over about 0.1 eV.", "Our list of phases has no other structure of this formula, so none was compared."], "values": {"formation_energy_eV_per_atom": -0.646, "energy_above_hull_meV_per_atom": 23, "cohesive_energy_eV_per_atom": 4.54, "band_gap_eV": 0.0, "states_at_fermi_level_per_eV_per_atom": 0.5, "unenhanced_sommerfeld_coefficient_mJ_per_K2_per_mol_of_atoms": 1.18, "density_g_per_cm3": 11.89, "volume_Å3_per_atom": 17.68, "magnetic_order": "none", "formation_energy_with_spin_orbit_eV_per_atom": -0.663, "band_gap_with_spin_orbit_eV": 0.0, "states_at_fermi_level_with_spin_orbit_per_eV_per_atom": 0.5, "dimensions_of_bonding": 3, "is_polar": false, "nearest_neighbours_Å": {"Hf–Pd": 2.84, "Mg–Au": 2.84, "Mg–Pd": 2.84}, "neighbours": {"Mg": "4 Pd at 2.84 Å, 4 Au at 2.84 Å and 6 Hf at 3.28 Å", "Hf": "4 Pd at 2.84 Å, 4 Au at 2.84 Å and 6 Mg at 3.28 Å", "Pd": "4 Mg at 2.84 Å, 4 Hf at 2.84 Å and 6 Au at 3.28 Å", "Au": "4 Mg at 2.84 Å, 4 Hf at 2.84 Å and 6 Pd at 3.28 Å"}, "lowest_mixture_of_other_formulas": [{"formula": "Mg4PdAu2", "space_group": "R-3m", "share_of_atoms": 0.318, "formation_energy_eV_per_atom": -0.615, "structure_is_from": "Alexandria"}, {"formula": "HfPdAu", "space_group": "I4mm", "share_of_atoms": 0.307, "formation_energy_eV_per_atom": -0.807, "structure_is_from": "OQMD"}, {"formula": "Mg2HfPd3", "space_group": "Cmmm", "share_of_atoms": 0.204, "formation_energy_eV_per_atom": -0.72, "structure_is_by_analogy": true}, {"formula": "Hf2Au", "space_group": "I4/mmm", "share_of_atoms": 0.171, "formation_energy_eV_per_atom": -0.461, "structure_is_from": "the Materials Project"}], "energy_above_that_mixture_meV_per_atom": 23}, "structure": {"cell": {"a": 6.564}, "sites": [["Mg", "4a", 0, 0, 0], ["Hf", "4b", 0.5, 0.5, 0.5], ["Pd", "4c", 0.25, 0.25, 0.25], ["Au", "4d", 0.75, 0.75, 0.75]], "relaxed_in": "r²SCAN", "before_relaxation": {"source": "a calculated one from the Alexandria database", "space_group": "F-43m", "cell": {"a": 6.607}, "sites": [["Mg", "4a", 0, 0, 0], ["Hf", "4b", 0.5, 0.5, 0.5], ["Pd", "4c", 0.25, 0.25, 0.25], ["Au", "4d", 0.75, 0.75, 0.75]]}}, "notes_on_the_results": {"notes": ["The formation energy is relative to hcp Mg, hcp Hf, fcc Pd (ferromagnetic in r²SCAN, unlike the real metal; the moments lower that metal by about 10 meV per Pd atom) and fcc Au.", "No lower state came from starting with parallel or opposed spins."]}, "run_times": {"relaxation_and_ground_state": ["The learned potential PET-MAD, first guess at the structure, which DFT may not use (4 atoms): 11 s on 4 vCPUs (AMD EPYC).", "Our DFT code, r²SCAN single point, 8 runs: from 6 s (4 atoms, 8×8×8 k-mesh, light settings) to 19 s (8 atoms, 256 k-points, spin-polarised, light settings) on 4 vCPUs (AMD EPYC), summing to 81 s.", "Our DFT code, r²SCAN relaxation, 2 runs (4 atoms, 4 steps): 10 s (8×8×8 k-mesh) and 23 s (14×14×14 k-mesh) on 4 vCPUs (AMD EPYC).", "Our DFT code, r²SCAN single point with band energies (4 atoms, 9×9×9 k-mesh, bands at 108 k-points): 10 s on 4 vCPUs (AMD EPYC).", "Our DFT code, r²SCAN single point with density of states (4 atoms, 2,000 k-points): 13 s on 4 vCPUs (AMD EPYC).", "Our DFT code, r²SCAN+SOC single point with density of states (4 atoms, 2,000 k-points): 13 s on 16 vCPUs (AMD EPYC).", "Together these used 13 vCPU-minutes."]}}